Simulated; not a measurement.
{"formula": "SmZn2Al2", "space_group": "I4/mmm", "property": "orbital make-up of the electronic states", "method": {"name": "r²SCAN, with Löwdin's projections of the states", "program": "our DFT code", "known_error": "In our tests on 61 crystals, our DFT code and VASP agreed within 0.05 eV on a centre and 1 point on a share nine times in ten, but another choice of orbitals often changes a share by 10 to 60% of itself, and typically moves a centre by 0.1 eV, or by 0.3 for an early metal's d and 0.7 for a metal's p."}, "notes": ["Our DFT code projects the states on free atoms' orbitals, made orthogonal by Löwdin's method, and our own script averages over energy, so counts and shares are approximate.", "A shell's centre is the mean energy of the middle 80% of its filled states, over all its element's atoms, and its marks are the means around their 10% and 90% points. Its count includes its share of the bonds, so a formally empty shell has one too.", "In our tests against measurement (in arXiv:1505.05245 and arXiv:2007.11150), r²SCAN put the d states of Zn and Cd 1.6 to 3.2 eV too high.", "Energies are from the Fermi level, and states are counted down to −17 eV. A shell may have gaps between its marks, so its centre is a mean and needn't be a level. Weight in a distant band can pull a mark far out, and the centre too.", "Densities of states are of both spins, and are converged to about 5%, except beside narrow peaks and in dips. Those at the Fermi level are averaged over about 0.1 eV, so beside a steep edge they take in its tail.", "The rest of the states lies in shells that aren't named, such as most elements' outer s, or in no orbital, as between the atoms. Most metals' empty p shells aren't projected on, so their neighbours' counts and shares take in part of that weight.", "The d shell of Sm is wide enough to take in part of the neighbours' states, so its weight in the filled states and at the Fermi level can be too high.", "The remaining notes are on the crystal's structure and ground state.", "Sm is calculated as trivalent, with its 4f electrons held in the core, so their moment and levels are left out. Its PAW file is pslibrary's, regenerated with an added f projector that was set by agreement with VASP."], "values": {"filled_shells": {"Sm 5d": {"electrons_per_atom": 2.6, "centre_eV": -2.06, "lower_mark_eV": -6.1, "upper_mark_eV": -0.3}, "Zn 3d": {"electrons_per_atom": 9.9, "centre_eV": -7.69, "lower_mark_eV": -8.1, "upper_mark_eV": -7.3}, "Al 3p": {"electrons_per_atom": 2.7, "centre_eV": -3.25, "lower_mark_eV": -7.5, "upper_mark_eV": -0.8}}, "states_at_the_fermi_level_per_eV_per_atom": 0.26, "mean_states_per_eV_per_atom_in_ranges_from_the_fermi_level": {"−1.5 to 0 eV": 0.43, "−0.3 to 0 eV": 0.33, "0 to 0.3 eV": 0.19, "0 to 1.5 eV": 0.3}, "shares_at_the_fermi_level_percent": {"Sm 5d": 48, "Al 3p": 29, "Zn 3d": 2, "the rest": 22}, "states_at_the_fermi_level_per_eV_per_atom_of_its_element": {"Sm 5d": 0.63, "Zn 3d": 0.011, "Al 3p": 0.19}}, "structure": {"cell": {"a": 4.134, "c": 10.87}, "sites": [["Sm", "2a", 0, 0, 0], ["Zn", "4e", 0, 0, 0.3897], ["Al", "4d", 0, 0.5, 0.25]], "relaxed_in": "r²SCAN", "starting_structure": "a calculated one from the Materials Project"}, "ground_state": {"method": "r²SCAN", "program": "our DFT code", "energy_above_hull_meV_per_atom": 0, "magnetic_order_without_4f_moments": "none"}, "notes_on_the_results": {"notes": ["Within 1.5 eV of the Fermi level the density of states, per eV and atom and averaged over about 0.1 eV, is highest (0.65) at the lower end of that range. Within 1.5 eV of the Fermi level it is lowest (0.16) at +0.25 eV."]}, "run_times": {"this_property": ["Our DFT code, r²SCAN single point with density of states (5 atoms, 9×9×9 k-mesh, 17×17×17 k-mesh for the density of states): 25 s on 4 vCPUs (AMD EPYC)."]}}